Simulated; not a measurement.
{"formula": "FeCoB2", "space_group": "Amm2", "property": "surface energy and work function", "of": {"face": "(0 0 1)", "terminations": ["Co, with B at 0.49 Å beneath it as cut", "Fe, with B at 0.52 Å beneath it as cut"]}, "method": {"name": "r²SCAN on a slab", "program": "dft", "known_error": "In our r²SCAN tests on four faces of Fe and Ni, work functions were 0.25 to 1.0 eV too low, and Fe's mean surface energy matched measurement; other magnets' are untested."}, "notes": ["The slab was started in the crystal's magnetic order, and no other was tried at the face.", "The surface stress is rough: in our test on one face of a metal, it went from 0.8 to 1.9 N/m with the mesh and the thickness.", "The moments are sizes, for each element's outermost atoms, however deep those lie. Each is within a sphere whose radius is about 0.4 of its atom's shortest bond, so a change in that bond at the face changes the value by that alone.", "The cut breaks 47.0 Fe–Co (2.61 Å), 11.8 Co–B (2.12 Å) and 11.8 Fe–B (2.09 Å) bonds per nm², for the two new faces together.", "The slab's two sides differ, so its energy and stress are their means, and any pair of numbers is in the order of the terminations.", "The slab is bare and stoichiometric. A learned potential (PET-OMat) chose its cut and starting positions, from which r²SCAN relaxed it, with its middle held. A reconstruction may have been missed, and no other thickness was tried.", "The remaining notes are on the crystal's structure and ground state.", "r²SCAN puts the magnetic metals Cr, Fe and Co too low in energy beside many of their compounds, so one that has been made can seem unstable, most of all where that element is among its competing phases.", "r²SCAN can give a metal moments that are too large, or that the real one lacks, and can choose the wrong order."], "structure": {"cell": {"a": 2.961, "b": 2.874, "c": 7.32}, "sites": [["Fe", "2a", 0, 0, 0], ["Co", "2b", 0.5, 0, 0.2814], ["B", "2a", 0, 0, 0.7149], ["B", "2b", 0.5, 0, 0.5713]], "relaxed_in": "r²SCAN", "starting_structure": "a calculated one from the Open Quantum Materials Database", "slab": {"atoms": 16, "thickness_A": 14.6, "surface_cell": {"a": 2.87, "b": 2.96, "gamma": 90.0}}}, "values": {"mean_surface_energy_J_per_m2": 2.48, "work_function_eV": [4.91, 4.36], "mean_tensile_surface_stress_averaged_over_directions_N_per_m": 3.2, "outer_atoms_move_out_from_slab_middle_A": [{"Co": -0.02}, {"Fe": 0.01}], "moment_within_spheres_of_topmost_atoms_μB": [{"Fe": 1.62}, {"Fe": 2.01}], "their_moment_within_spheres_in_the_crystal_μB": [{"Fe": 1.6}, {"Fe": 1.6}]}, "ground_state": {"method": "r²SCAN", "program": "dft", "energy_above_hull_meV_per_atom": 36, "magnetic_order": "antiferromagnetic"}, "run_times": {"this_property": ["The learned potential PET-OMat, first guess at the structure, which DFT may not use (8 atoms): 5 s on 4 vCPUs (AMD EPYC).", "The learned potential PET-OMat, screening and relaxations of candidate slabs, 3 runs (at most 96 atoms): from 34 s (1 face) to 2.3 min (12 faces) on 16 vCPUs (Intel Xeon), summing to 3.6 min.", "r²SCAN relaxation in a fixed cell, 3 runs (spin-polarised, cell with vacuum): from 30 s (32 atoms, 65 k-points, 5 steps) to 2.7 min (48 atoms, 45 k-points, 7 steps) on 16 vCPUs, summing to 3.7 min.", "r²SCAN single point, 6 runs (spin-polarised): from 11 s (8 atoms, 3,344 k-points) to 6.9 min (48 atoms, 98 k-points, cell with vacuum) on 16 vCPUs, summing to 8.8 min.", "Together these used 4.3 vCPU-hours.", "These runs were for 3 cuts of its faces together."]}}